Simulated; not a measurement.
{"formula": "Ba2Sr8Mg", "space_group": "C2/m", "property": "electric field gradients and quadrupole couplings", "method": {"name": "r²SCAN", "program": "dft", "known_error": "In our tests on 74 crystals, none a known magnet or with a U, 83 quadrupole couplings lay typically 10% from the measured ones, but small ones can be far off, and in four salts with nearly degenerate d orbitals Fe's Mössbauer splittings were mostly 1.6 to 3 times too large."}, "notes": ["The gradients are for atoms at rest. Vzz is the tensor's principal value of largest size. A coupling is the size of eQVzz/h, for the isotope's tabulated quadrupole moment Q (Stone, IAEA, INDC(NDS)-0833, 2021). A site's number counts its element's sites in the structure's order."], "caution": "Some of these results are doubtful; see the notes after them.", "structure": {"cell": {"a": 19.561, "b": 6.801, "c": 10.449, "beta": 120.64}, "sites": [["Ba", "4i", 0.3712, 0, 0.8309], ["Sr", "4i", 0.0855, 0, 0.4342], ["Sr", "4i", 0.1741, 0, 0.9117], ["Sr", "4i", 0.2743, 0, 0.3695], ["Sr", "4i", 0.451, 0, 0.2815], ["Mg", "2a", 0, 0, 0]], "relaxed_in": "r²SCAN", "starting_structure": "a calculated one from the Alexandria database"}, "values": {"sites": {"Ba": {"Vzz_1e21_V_per_m2": -3.85, "asymmetry": 0.13, "isotope": "137Ba", "quadrupole_coupling_size_MHz": 22.0, "highest_NQR_line_MHz": 11.0}, "Sr1": {"Vzz_1e21_V_per_m2": -1.43, "asymmetry": 0.67, "isotope": "87Sr", "quadrupole_coupling_size_MHz": 10.6, "highest_NQR_line_MHz": 1.7}, "Sr2": {"Vzz_1e21_V_per_m2": -0.95, "asymmetry": 0.69, "isotope": "87Sr", "quadrupole_coupling_size_MHz": 6.98, "highest_NQR_line_MHz": 1.12}, "Sr3": {"Vzz_1e21_V_per_m2": 0.74, "asymmetry": 0.04, "isotope": "87Sr", "quadrupole_coupling_size_MHz": 5.45, "highest_NQR_line_MHz": 0.908}, "Sr4": {"Vzz_1e21_V_per_m2": 1.56, "asymmetry": 0.57, "isotope": "87Sr", "quadrupole_coupling_size_MHz": 11.5, "highest_NQR_line_MHz": 1.86}, "Mg": {"Vzz_1e21_V_per_m2": -0.36, "asymmetry": 0.75, "Vzz_axis": "along b", "isotope": "25Mg", "quadrupole_coupling_size_MHz": 1.73, "highest_NQR_line_MHz": 0.477}}}, "ground_state": {"method": "r²SCAN", "program": "dft", "energy_above_hull_meV_per_atom": 44, "magnetic_order": "ferromagnetic", "kind_of_order_is_decided_in_this_method": false}, "notes_on_the_results": {"notes": ["The run for the nuclei lost most of the crystal's weak moments, so its values aren't those of the magnetic state.", "At Ba, Sr1, Sr2, Sr3 and Sr4, a coarser mesh of k-points may change the gradient by up to a quarter, or by 0.04 × 10²¹ V/m² where it is small.", "The remaining notes are on the crystal's structure and ground state.", "The magnetic order is undecided, since a rougher run with opposed spins, which are slight within the atomic spheres, ended near or below parallel spins and wasn't followed up. DFT often gives a metal weak moments that the real one lacks, so this one's may not be real."]}, "run_times": {"this_property": ["r²SCAN single point with electric field gradients, 2 runs (11 atoms, spin-polarised): 4.5 min (200 k-points) and 9.2 min (320 k-points) on 16 vCPUs (AMD EPYC)."]}}